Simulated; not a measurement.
{"material": "amorphous Hf₆₇Ga₂₇Zr₆ oxide", "nominal_atomic_percent": {"Ga": 9.42, "Hf": 23.39, "O": 65.1, "Zr": 2.09}, "how_its_cells_were_made": "The learned potential PET-MAD-S 1.6 cooled 6 melts of about 102 atoms (starting temperature 4100 to 4500 K) at 90 to 98 K/ps, with its pressure corrected to DFT's, to 45% of their starting temperature, and then to 300 K in a few ps. VASP, in r²SCAN+rVV10 without spin, then relaxed each glass's atoms and volume at 0 K. Springs kept the hot anions from pairing. So fast a quench leaves more disorder than a real glass has, and the composition may really crystallise or unmix.", "cell": "Number 5 of 6. One cell's values scatter about the glass's.", "atoms_in_the_cell": {"Ga": 10, "Hf": 24, "O": 67, "Zr": 2}, "structure": {"method": "A learned potential's quench, last relaxed in r²SCAN+rVV10 by our DFT code.", "cubic_cell_side_angstrom": 10.903, "positions_angstrom": {"Ga": [[5.48, 8.36, 5.55], [10.84, 9.99, 4.05], [10.84, 1.06, 10.46], [6.56, 8.53, 8.26], [8.9, 9.82, 1.49], [3.39, 6.98, 2.03], [8.36, 5.79, 7.77], [7.48, 1.06, 10.23], [4.63, 5.31, 4.15], [10.83, 4.06, 3.73]], "Hf": [[1.16, 5.4, 10.79], [1.45, 2.0, 2.11], [0.52, 5.36, 7.05], [3.44, 0.59, 0.12], [8.67, 2.36, 2.39], [8.38, 5.52, 4.52], [0.66, 8.49, 0.98], [5.74, 9.57, 0.55], [4.24, 0.11, 6.27], [9.45, 9.53, 9.47], [1.5, 1.72, 5.46], [6.7, 7.36, 2.65], [1.92, 2.58, 8.57], [3.86, 3.89, 0.91], [9.45, 2.51, 6.15], [6.13, 5.95, 9.88], [2.5, 7.68, 5.51], [7.64, 10.56, 4.45], [9.89, 8.27, 6.69], [2.93, 10.24, 3.21], [5.29, 2.76, 8.82], [6.27, 2.47, 5.22], [4.35, 5.26, 7.17], [9.05, 3.44, 9.63]], "O": [[6.75, 6.73, 7.97], [7.97, 1.22, 5.8], [5.58, 0.62, 10.42], [10.06, 6.58, 8.03], [6.94, 2.42, 3.33], [10.56, 1.85, 1.28], [4.45, 10.46, 1.82], [5.31, 1.65, 7.03], [6.88, 8.66, 4.49], [1.36, 4.77, 8.9], [8.49, 6.75, 6.02], [4.61, 6.82, 5.85], [4.23, 6.49, 8.89], [1.54, 9.17, 4.46], [6.41, 5.95, 4.06], [0.95, 0.62, 3.69], [3.17, 6.48, 3.8], [0.53, 7.27, 5.93], [4.99, 7.81, 1.67], [1.72, 3.71, 0.85], [8.14, 2.46, 0.45], [9.87, 2.48, 4.17], [1.71, 0.87, 9.88], [7.74, 10.22, 10.87], [10.82, 9.24, 8.14], [5.39, 4.17, 10.55], [3.76, 9.57, 10.25], [10.31, 9.11, 2.51], [2.42, 5.86, 6.63], [7.19, 9.22, 2.06], [1.94, 0.06, 1.49], [1.44, 7.56, 10.16], [10.14, 4.68, 10.88], [2.84, 8.76, 7.24], [5.97, 4.49, 8.12], [9.3, 4.06, 7.64], [10.33, 4.96, 5.22], [8.64, 0.32, 2.8], [2.59, 1.13, 7.13], [1.55, 3.23, 3.78], [10.87, 2.62, 9.33], [7.03, 6.28, 0.91], [4.84, 4.02, 5.44], [9.26, 0.67, 9.4], [3.57, 3.59, 7.88], [7.31, 2.38, 8.94], [4.0, 9.22, 4.78], [0.27, 6.54, 1.41], [9.33, 4.41, 2.63], [8.07, 5.3, 9.68], [5.8, 0.39, 4.85], [2.34, 8.48, 2.03], [10.75, 0.99, 6.2], [3.09, 5.84, 0.61], [7.77, 3.83, 5.5], [3.47, 2.03, 1.67], [0.92, 3.29, 6.68], [9.4, 7.99, 0.08], [9.41, 9.63, 5.15], [6.06, 8.16, 9.99], [5.5, 9.45, 7.08], [3.6, 2.4, 9.99], [3.24, 0.83, 4.65], [4.62, 4.58, 2.5], [10.58, 10.18, 0.21], [8.25, 9.06, 7.92], [8.65, 6.82, 2.91]], "Zr": [[3.05, 8.13, 9.08], [9.09, 6.13, 0.94]]}}, "density": {"method": "The volume that VASP's r²SCAN+rVV10 gave after the learned potential's quench.", "known_error": "It was 4% from the measured density (root mean square) in 45 oxide glasses and dense films.", "g_per_cm3": 7.99}, "thermal_conductivity": {"method": "Calculated by the harmonic theory of Allen and Feldman, in r²SCAN+rVV10 without spin, by our plane-wave PAW DFT code. That relaxed the cell's atoms again at its volume, to 0.003 eV/Å, and found its force constants by perturbation theory, at 500 eV and Γ. They were interpolated to 4×4×4 wavevectors, with the long-ranged forces of the Born charges. A mode's diffusivity sums its couplings to the others by the heat flux, and we gave that sum's delta function a Gaussian's standard deviation of 1.1 meV, which is four spacings of the lower half of the modes. The modes have Bose–Einstein statistics, and the structure is frozen at every temperature. Anharmonicity, the long free paths of sound waves, any electrons' heat and a film's interfaces are left out.", "known_error": "It usually reads low, and it failed its check on films. For about 55 bulk oxide glasses at room temperature, it gave a median 0.8 of the measured value, and 0.65 to 1.1 for eight in ten. About a quarter of those were measured as diffusivities, which we multiplied by our own heat capacities. For 19 oxide and nitride films the median was 0.8 too, but that range was 0.5 to 1.6, and it predicted the changes between one laboratory's films no better than assuming none. In–Zn and In–Ga–Zn oxides read 0.45 to 0.75, and no oxide of Hf or Zr could be checked. Other temperatures are nearly unchecked, and the cold values can be much lower still, as Si₃N₄'s was at 100 K.", "cautions": ["Some of these results are doubtful; see the notes after them."], "at_300_k_w_per_m_k": 0.772, "along_x_y_and_z_at_300_k_w_per_m_k": [0.755, 0.794, 0.766], "by_temperature_w_per_m_k": {"100 K": 0.386, "150 K": 0.526, "200 K": 0.633, "250 K": 0.713, "300 K": 0.772, "400 K": 0.845, "500 K": 0.887, "600 K": 0.912}, "notes_on_the_results": {"cautions": ["In this cell, some interpolated modes away from Γ are imaginary, and are left out."]}}, "dielectric_response": {"method": "Perturbation theory in r²SCAN+rVV10 by our DFT code, on a shifted 2×2×2 mesh, with the ions' part from the harmonic modes at Γ. One soft mode can dominate that part in a cell.", "known_error": "These weren't themselves checked against measurements. In 356 oxide cells both constants were a median 2% above those of a method in VASP, whose static constant erred by about 25% against measured oxides. That one was 1.6 to 1.8 times too high for five of nine films with much La or Zr, and only 0.4 to 0.6 of the four highest measured constants, those of Nb₂O₅, SrTa₂O₆, LaLuO₃ and a bismuth borate.", "electronic_dielectric_constant": 4.09, "static_dielectric_constant": 16.3, "mean_born_charges_e": {"Ga": 3.03, "Hf": 4.92, "O": -2.36, "Zr": 4.81}}, "run_times": ["r²SCAN+rVV10 relaxation, perturbation theory with a field and Allen–Feldman sums in our DFT code (103 atoms): 959 s on 16 vCPUs (AMD EPYC)."]}